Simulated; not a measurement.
{"formula": "SrLa2Sn9", "space_group": "P4/mmm", "property": "Bader charges", "method": {"name": "r²SCAN, with Bader's analysis of the density", "program": "our DFT code", "known_error": "In our tests on over 100 crystals, our DFT code's and VASP's mean charges of an element differed by 0.01 e in the median, and by about 0.3 e at most, in perchlorates, where our DFT code's match a calculation with all the electrons."}, "notes": ["A Bader charge is not an oxidation state: in a salt it's usually smaller, and in an alloy it also counts how the atoms share the space.", "Our own script averages the atoms' charges, and gives any maximum of the density on a bond between two like atoms of a non-metal or metalloid to those atoms.", "Electrons between the atoms, as in an electride, count as an atom's unless the density has a maximum there.", "The values leave out spin–orbit coupling.", "The remaining notes are on the crystal's structure and ground state.", "r²SCAN puts grey tin, the reference for Sn, about 0.1 eV per atom too far below white tin, the metal (against the real difference in Mehl et al., arXiv:2010.07168). So a metal's formation energy can be about 0.1 eV too high for each Sn atom, as our fit to measured intermetallics also finds, with a wide scatter. That changes its energy above the hull only where elemental Sn is a competing phase."], "structure": {"cell": {"a": 4.798, "c": 14.524}, "sites": [["Sr", "1a", 0, 0, 0], ["La", "2g", 0, 0, 0.3352], ["Sn", "1c", 0.5, 0.5, 0], ["Sn", "2e", 0, 0.5, 0.5], ["Sn", "2h", 0.5, 0.5, 0.3329], ["Sn", "4i", 0, 0.5, 0.1675]], "relaxed_in": "r²SCAN", "starting_structure": "a calculated one from the Alexandria database"}, "values": {"mean_charges_e": {"Sr": 1.28, "La": 1.34, "Sn": -0.44}, "mean_basin_volumes_Å3": {"Sr": 18.7, "La": 23.1, "Sn": 30.0}}, "ground_state": {"method": "r²SCAN", "program": "our DFT code", "energy_above_hull_meV_per_atom": 26, "magnetic_order": "none"}, "run_times": {"this_property": ["Our DFT code, r²SCAN single point with Bader charges (12 atoms, 256 k-points): 42 s on 4 vCPUs (AMD EPYC)."]}}